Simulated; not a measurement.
{"formula": "CoU2F10·8H2O", "space_group": "P2_1/c", "property": "relaxed structure and formation energy", "method": {"name": "r²SCAN+U+rVV10 (U = 2.3 eV on Co)", "program": "dft", "known_error": "On oxides and halides with a U in our tests, it missed measured formation enthalpies by 0.03 eV per atom and volumes by 2% on average."}, "notes": ["The values with spin–orbit coupling rest on a further run, with no atom moved and the spins started along c. All the others leave it out. With Pa to Cm we haven't tested the coupling's effect on the formation energy against measurement, and it can differ much between functionals and between programs.", "The hull is built from a list of measured and predicted phases of these elements, in the same method. Most of those were relaxed by a learned potential and then loosely by DFT, which in a few left the potential's cell as it was.", "The energies of the metals with a U, and of O₂, F₂ and Cl₂, each have a shift that is fitted to measured formation enthalpies.", "In our tests on fluorides of Cr and Co, the method favoured the metal's higher valence by about 0.2 eV per metal atom, which bears on the energy above the hull.", "The formation energy leaves out zero-point energy, which matters with so much hydrogen.", "A label such as O1 counts that element's sites, in the structure's order.", "Our list of phases has no other structure of this formula, so none was compared.", "A partly filled 5f shell has several states in r²SCAN, and a calculation can end in one that is up to 0.1 eV per atom above the lowest, with another gap and another ranking of the magnetic orders.", "The moments on uranium are the spins alone, without the orbital moment, which opposes the spin and is usually as large or larger. The real moments on uranium, and their order, may be quite different, or they may vanish.", "Uranium has no stable isotope, so this crystal is radioactive.", "With spin–orbit coupling a gap in r²SCAN+U+rVV10 is usually too narrow, so it needn't be nearer the real one than the gap without.", "r²SCAN+U+rVV10 can choose the wrong magnetic order, or give one to a crystal that really has none."], "caution": "Some of these results are doubtful; see the notes after them.", "values": {"formation_energy_eV_per_atom": -2.002, "energy_above_hull_meV_per_atom": 0, "band_gap_eV": 1.08, "gap_is_direct": true, "least_direct_gap_eV": 1.08, "density_g_per_cm3": 4.31, "volume_Å3_per_atom": 9.05, "magnetic_order": "ferrimagnetic", "kind_of_order_is_decided_in_this_method": false, "net_moment_μB_per_formula_unit": 3.0, "formation_energy_with_spin_orbit_eV_per_atom": -2.002, "band_gap_with_spin_orbit_eV": 0.88, "dimensions_of_bonding": 2, "is_polar": false, "nearest_neighbours_Å": {"O–H": 0.97, "H–F": 1.66, "Co–O": 2.08, "U–F": 2.2}, "neighbours": {"Co": "6 O (4 at 2.08 and 2 at 2.12 Å) [CoO₆ octahedron, angles 86 to 94°]", "U": "9 F at 2.20 to 2.41 Å", "O1, O2 and O3": "2 H at 0.97 to 1.00 Å (104 to 108° apart) and 1 Co at 2.08 to 2.12 Å", "O4": "2 H at 0.97 and 0.98 Å (103° apart)", "H1 and H3": "1 O at 0.98 to 1.00 Å, facing 1 O at 1.69 to 1.73 Å (O–H···O 174 to 177°)", "H2": "1 O at 0.98 Å, facing 1 O at 1.90 Å (O–H···O 167°)", "H4, H5 and H8": "1 O at 0.98 Å, facing 1 F at 1.66 to 1.73 Å (O–H···F 167 to 176°)", "H6 and H7": "1 O at 0.97 Å, facing 1 F at 1.84 to 1.86 Å (O–H···F 162 to 173°)", "F1": "1 H at 1.66 Å (bonded to another atom) and 1 U at 2.20 Å", "F2, F3 and F4": "1 H at 1.72 to 1.86 Å (bonded to another atom) and 2 U at 2.30 to 2.41 Å (U–F–U 110 to 113°)", "F5": "2 U at 2.31 and 2.34 Å (160° apart)"}, "shortest_distances_of_other_pairs_Å": {"U–U": 3.86}, "lowest_mixture_of_other_formulas": [{"formula": "CoF2·4H2O", "space_group": "Pca2_1", "share_of_atoms": 0.405, "formation_energy_eV_per_atom": -1.352, "structure_is_by_analogy": true}, {"formula": "U3F12·H2O", "space_group": "Cm", "share_of_atoms": 0.324, "formation_energy_eV_per_atom": -3.535, "structure_is_from": "the Materials Project"}, {"formula": "H2O", "space_group": "R-3", "share_of_atoms": 0.27, "formation_energy_eV_per_atom": -1.085, "structure_is_from": "the Materials Project"}], "energy_above_that_mixture_meV_per_atom": -14}, "measured": ["Measured at 294 K: a = 11.075 Å, b = 7.098 Å, c = 8.850 Å and β = 94.10° (Felder et al., Inorganic Chemistry Frontiers, 2017; COD 4349607). The relaxed volume is 3.5% smaller. In the measured cell, the relaxed fractional coordinates put every atom but H within 0.07 Å of its measured place, and every H within 0.33 Å. A measured place of H is often rough, above all where it was found with X-rays, which hardly see H and put it too near the atom that it is bonded to.", "Measured: density 4.16 g/cm³ (monoclinic).", "Measured: volume 9.38 Å³/atom (294 K, diffraction)."], "structure": {"cell": {"a": 10.943, "b": 6.993, "c": 8.783, "beta": 94.53}, "sites": [["Co", "2a", 0, 0, 0], ["U", "4e", 0.4532, 0.1554, 0.8234], ["O", "4e", 0.0258, 0.2193, 0.4304], ["O", "4e", 0.1054, 0.6212, 0.3317], ["O", "4e", 0.165, 0.0221, 0.1333], ["O", "4e", 0.2125, 0.5668, 0.9602], ["H", "4e", 0.0225, 0.6746, 0.1617], ["H", "4e", 0.0975, 0.1364, 0.4465], ["H", "4e", 0.1464, 0.7382, 0.3759], ["H", "4e", 0.1691, 0.5271, 0.3129], ["H", "4e", 0.1866, 0.1417, 0.1864], ["H", "4e", 0.2402, -0.0175, 0.0899], ["H", "4e", 0.2582, 0.5929, 0.0576], ["H", "4e", 0.2772, 0.5368, 0.8936], ["F", "4e", 0.2521, 0.1666, 0.7864], ["F", "4e", 0.3847, 0.5651, 0.4979], ["F", "4e", 0.3848, 0.64, 0.2028], ["F", "4e", 0.3969, 0.0232, 0.2875], ["F", "4e", 0.4307, 0.2067, 0.5624]], "relaxed_in": "r²SCAN+U+rVV10 (U = 2.3 eV on Co)", "before_relaxation": {"source": "a measured one from the Crystallography Open Database", "space_group": "P2_1/c", "cell": {"a": 11.075, "b": 7.098, "c": 8.85, "beta": 94.1}, "sites": [["Co", "2a", 0, 0, 0], ["U", "4e", 0.4541, 0.1546, 0.8228], ["O", "4e", 0.0255, 0.2267, 0.4254], ["O", "4e", 0.1069, 0.6175, 0.3343], ["O", "4e", 0.1623, 0.0287, 0.1332], ["O", "4e", 0.2137, 0.5666, 0.9639], ["H", "4e", 0.008, 0.698, 0.15], ["H", "4e", 0.083, 0.172, 0.452], ["H", "4e", 0.144, 0.71, 0.351], ["H", "4e", 0.159, 0.538, 0.302], ["H", "4e", 0.188, 0.132, 0.19], ["H", "4e", 0.221, 0.005, 0.093], ["H", "4e", 0.242, 0.555, 0.06], ["H", "4e", 0.266, 0.553, 0.916], ["F", "4e", 0.2542, 0.1655, 0.7868], ["F", "4e", 0.3884, 0.5628, 0.4998], ["F", "4e", 0.3882, 0.6408, 0.207], ["F", "4e", 0.3986, 0.0294, 0.2855], ["F", "4e", 0.4314, 0.2045, 0.561]]}}, "notes_on_the_results": {"notes": ["DFT reaches this structure both by itself and after a learned potential has taken the relaxation's first steps. No distortion of lower symmetry was looked for, except any that an order of spins or orbitals brings, so the crystal may be unstable against one.", "Through its 6 O, Co shares no corner. Through its 9 F, U shares edges with 3 U, and corners with 2 U.", "The strongest bonds, judged by their lengths, form layers and separate CoO₆H₁₂ and H₂O groups, and the shortest contact between those is H–F at 1.66 Å. Between atoms other than H it is O–F at 2.62 Å.", "The formation energy is relative to Co's fitted energy, α-U, O₂'s fitted energy, H₂ molecules and F₂'s fitted energy.", "The relaxed crystal is itself among the listed phases, and the Materials Project or the COD lists a sample in its space group.", "The magnetic order is undecided, since the lowest states are too close to rank with confidence.", "An earlier run with moments ended about 22 meV per atom below the ground state that is given, in a state of the electrons that the final runs didn't find again. So the crystal's energy is probably too high by about that, and the differences between its magnetic orders are in doubt.", "Occupations of the d shells' natural orbitals, out of 1 for each spin, with U = 2.3 eV on Co: Co, majority 1.00 × 5 and minority 1.00 × 2, 0.10 × 2, 0.02.", "The electrons with a U may settle in several states, and this is the lowest that a search found in this cell.", "The band gap is direct, at Γ. Both edges of the gap belong to the majority spin. The valence bands are as high at the zone-boundary point k = (0, 0.5, 0), to within 0.01 eV. r²SCAN puts the filled 5f levels of uranium too high and the empty ones too low, so the real gap may be much wider than r²SCAN's, as it was by 1.5 to 2 eV in our tests of three dioxides. Here k is in the reciprocal axes of the conventional cell.", "Its band edges weren't searched for again with spin–orbit coupling, so its gap with that may be too wide."]}, "run_times": {"relaxation_and_ground_state": ["The learned potential PET-OMat, first guess at the structure, which DFT may not use (74 atoms): 22 s on 4 vCPUs (AMD EPYC).", "r²SCAN+U+rVV10 single point, 24 runs: from 77 s (74 atoms, 12 k-points, spin-polarised, light settings) to 15 min (74 atoms, 36 k-points, spin-polarised, light settings) on 16 vCPUs (AMD EPYC), summing to 2.3 h.", "r²SCAN+U+rVV10 single point, 9 runs (spin-polarised): from 2.8 min (74 atoms, 36 k-points, light settings) to 31 min (148 atoms, 36 k-points) on 32 vCPUs, summing to 1.8 h.", "r²SCAN+U+rVV10 search for the lowest filling of the orbitals, 4 runs (74 atoms, spin-polarised, light settings): from 93 s (9 k-points) to 8.4 min (6 k-points) on 16 vCPUs (AMD EPYC), summing to 20 min.", "r²SCAN+U+rVV10 relaxation, with its SCF unconverged, 3 runs (74 atoms, spin-polarised): from 6.3 min (36 k-points) to 9.2 min (72 k-points) on 16 vCPUs (AMD EPYC), summing to 22 min.", "r²SCAN+U+rVV10 relaxation, with its SCF unconverged (148 atoms, 36 k-points, spin-polarised): 24 min on 32 vCPUs (AMD EPYC).", "r²SCAN+U+rVV10 relaxation, 10 runs (spin-polarised): from 17 min (74 atoms, 18 k-points, 6 steps) to 2.5 h (148 atoms, 36 k-points, 8 steps) on 32 vCPUs, summing to 10 h.", "r²SCAN+U+rVV10 relaxation, 7 runs (spin-polarised): from 12 min (74 atoms, 18 k-points, 10 steps) to 27 min (74 atoms, 72 k-points, 2 steps) on 16 vCPUs (AMD EPYC), summing to 2.0 h.", "r²SCAN+U+rVV10 single point, with its SCF unconverged, 4 runs (spin-polarised, light settings): from 7.3 min (74 atoms, 36 k-points) to 11 min (148 atoms, 18 k-points) on 16 vCPUs (AMD EPYC), summing to 36 min.", "r²SCAN+U+rVV10 single point with band energies, 3 runs (74 atoms, spin-polarised): from 3.0 min (12 k-points, bands at 11 k-points) to 12 min (72 k-points, bands at 59 k-points) on 16 vCPUs (AMD EPYC), summing to 24 min.", "r²SCAN+U+rVV10+SOC single point with band energies, with its SCF unconverged (74 atoms, 12 k-points, bands at 11 k-points): 30 min on 16 vCPUs (AMD EPYC).", "r²SCAN+U+rVV10+SOC single point with band energies (74 atoms, 12 k-points, bands at 11 k-points): 33 min on 16 vCPUs (AMD EPYC).", "Together these used 505 vCPU-hours."]}}